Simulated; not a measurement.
{"formula": "MgAg2Al", "space_group": "P4/mmm", "property": "optical response and colour of a metal", "method": {"name": "r²SCAN", "program": "dft", "known_error": "In our tests on 21 metals, its reflectance near 633 nm missed the measured one by 4 percentage points in the median, but by 19 to 28 in copper, TiN and AuAl₂, and in an earlier test by 38 in VN."}, "notes": ["The spectrum is that of independent particles, without local fields or spin–orbit coupling. The free electrons' damping isn't calculated, but taken as 0.1 eV. The transitions between bands are smeared by 0.1 eV, and their lifetimes, which would smooth peaks and dips, are left out.", "A reflectance is a flat surface's at normal incidence, and the colour is that of its mirror reflection in daylight. They and ε are means over polarisations. The film is free-standing and has that mean ε, and the sunlight is AM1.5G. The sphere is far smaller than the wavelength, and a value for a range is a mean over photon energy.", "r²SCAN puts the filled d bands of Ag too high, so any transitions from them begin too low, in a true metal by some tenths of an eV.", "The lowest plasmon is taken as the first energy at which ε₁ rises through zero with an ε₂ under 2, or under 5 if that zero is sharp. The strongest peak of energy loss can lie far higher. Over 8 eV ε₁ often grazes zero, so the plasmon can be many eV wide, and another zero could have counted. Its energy hasn't been tested against measurement."], "structure": {"cell": {"a": 4.495, "c": 3.331}, "sites": [["Mg", "1a", 0, 0, 0], ["Ag", "2e", 0, 0.5, 0.5], ["Al", "1c", 0.5, 0.5, 0]], "relaxed_in": "r²SCAN", "starting_structure": "a calculated one from the Open Quantum Materials Database"}, "values": {"unscreened_plasma_energy_of_free_electrons_eV": 7.45, "least_unscreened_plasma_energy_over_polarisations_eV": 7.11, "polarisation_of_plasmon_and_onset": "along c", "lowest_plasmon_eV": 9.05, "interband_onset_eV": null, "reflectance_percent": {"450 nm": 71, "550 nm": 69, "633 nm": 69, "650 nm": 68}, "permittivity_at_633_nm": {"ε1": -13, "ε2": 31}, "interband_ε2": {"0.5 eV": 15, "0.75 eV": 8.9, "1 eV": 11, "1.25 eV": 25, "1.5 eV": 31, "2 eV": 29, "3 eV": 12, "5 eV": 2.2}, "plasmonic_quality_−ε1/ε2_at_633_nm": 0.42, "colour_CIELAB": {"L*": 86, "a*": 2, "b*": -2, "C*": 3}, "sunlight_absorbed_by_an_opaque_piece_percent": 28, "daylight_through_a_10_nm_film_percent": 16, "width_of_hyperbolic_range_eV": 0.0, "absorption_of_a_small_sphere_in_water_um2_per_um3": {"400 to 700 nm": 10, "700 to 1350 nm": 4.6}, "mean_interband_ε2_from_800_to_2500_nm": 17}, "ground_state": {"method": "r²SCAN", "program": "dft", "energy_above_hull_meV_per_atom": 28, "magnetic_order": "none"}, "notes_on_the_results": {"notes": ["The free electrons' plasma energy is 7.45 eV (7.1 across c and 8.1 along c). The plasmon is given for light polarised along c, where the crystal conducts best. With the transitions between bands, the lowest plasmon lies at 9.05 eV, where that polarisation's ε₁ rises through zero and ε₂, with the free electrons' part, is 1.6.", "Up to 8 eV, the mean ε₂ of the transitions between bands has a local peak of 31 at 1.8 eV. For light polarised along c, the ε₂ of the transitions between bands is already over 1 at 0.3 eV, the lowest energy that is looked at, so no onset is given. A clear window, in which it stays under 1 just above the plasmon, is looked for only where the plasmon lies under 5 eV.", "At 633 nm, depending on the polarisation, it reflects 67% across c and 73% along c, a contrast of 6 points.", "The absorption of a small sphere of it in water has no strong, clear peak between 0.5 and 5 eV, but rises to 243 μm² per μm³ by 5 eV. The sphere's plasmon needs ε₁ near −3.5 and a small ε₂.", "The remaining notes are on the crystal's structure and ground state.", "The crystal lies 28 meV per atom above another structure of this formula, one from the Materials Project in space group Fm-3m."]}, "run_times": {"this_property": ["r²SCAN single point with independent-particle optics (4 atoms, 882 k-points, 441-point k-mesh for the optics, 48 bands, k·p interpolation between the k-points): 37 s on 4 vCPUs (Intel Xeon)."]}}